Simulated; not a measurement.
{"formula": "CsF", "space_group": "Fm-3m", "property": "the electronic and static permittivities, Born charges and optical vibrations at Γ", "method": {"name": "the dielectric response, starting from the crystal as relaxed in r²SCAN", "program": "our DFT code", "run_in": "r²SCAN", "as_run": ["Our DFT code calculated the response to a field and the vibrations at Γ by perturbation theory in r²SCAN, for the relaxed crystal."], "by_quantity": ["birefringence: r²SCAN, of the electrons alone, at long wavelengths; in size", "refractive index: r²SCAN, of the electrons alone, at long wavelengths"], "in_general": "Perturbation theory gives the electronic permittivity and, except in most magnets, the Born charges. Where it can't take the ground state's functional, another stands in. Harmonic vibrations give the ions' part. Against measurements, r²SCAN's electronic permittivity was typically 5% off (HSE06's 2%), at worst 31% high or 66% low, and the top frequency 3%. Across 120 crystals, r²SCAN's static permittivity was typically 4% off below 20, and 21% above. Our DFT code gives the electrons' response and force constants. A repeat uses VASP. Our own scripts take slopes where runs give only forces or Berry phases, impose symmetry and sum rules, find the modes, and apply Gonze and Lee's formulas."}, "notes": ["Our DFT code calculated the response to a field and the vibrations at Γ by perturbation theory in r²SCAN, for the relaxed crystal."], "structure": {"cell": {"a": 6.012}, "sites": [["Cs", "4a", 0, 0, 0], ["F", "4b", 0.5, 0.5, 0.5]], "relaxed_in": "r²SCAN", "starting_structure": "a measured one from the Crystallography Open Database"}, "values": {"electronic_permittivity": 2.27, "static_permittivity": 8.4, "refractive_index": 1.508, "birefringence": 0, "lowest_optical_vibration_at_Γ_in_cm⁻¹": 124, "highest_vibration_at_Γ_without_the_longitudinal_shift_in_cm⁻¹": 124, "highest_vibration_at_Γ_with_the_longitudinal_shift_in_cm⁻¹": 238}, "notes_on_the_results": {"notes": ["Electronic permittivity ε∞, with the ions held: 2.27. Well below the gap and above the vibrations, the mean gives a refractive index of 1.508.", "Born charges in e, as means over directions: Cs +1.31, F −1.31.", "Static permittivity, with the ions free and the cell held: 8.37. The ions' part comes from the vibration at 124 cm⁻¹, whose kinetic energy is 87% F and 13% Cs.", "Optical vibrations at Γ, without the longitudinal shift, in cm⁻¹: 124* (×3). Those marked * are infrared-active. With the field that a long polar wave brings, the highest frequency in any direction is 238 cm⁻¹."]}, "run_times": {"this_calculation": ["Our DFT code, r²SCAN DFPT Γ-point phonons, permittivity and Born charges with their ground state (2 atoms, 6×6×6 k-mesh): 16 s on 4 vCPUs (Intel Xeon)."]}}